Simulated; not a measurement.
{"formula": "CuInGa5", "space_group": "P4/mmm", "property": "orbital make-up of the electronic states", "method": {"name": "r²SCAN, with Löwdin's projections of the states", "program": "our DFT code", "known_error": "In our tests on 61 crystals, our DFT code and VASP agreed within 0.05 eV on a centre and 1 point on a share nine times in ten, but another choice of orbitals often changes a share by 10 to 60% of itself, and typically moves a centre by 0.1 eV, or by 0.3 for an early metal's d and 0.7 for a metal's p."}, "notes": ["Our DFT code projects the states on free atoms' orbitals, made orthogonal by Löwdin's method, and our own script averages over energy, so counts and shares are approximate.", "A shell's centre is the mean energy of the middle 80% of its filled states, over all its element's atoms, and its marks are the means around their 10% and 90% points. Its count includes its share of the bonds, so a formally empty shell has one too.", "Energies are from the Fermi level, and states are counted down to −12 eV, or −17 for In 5s, In 5p, Ga 4s and Ga 4p. A shell may have gaps between its marks, so its centre is a mean and needn't be a level. Weight in a distant band can pull a mark far out, and the centre too.", "Densities of states are of both spins, and are converged to about 5%, except beside narrow peaks and in dips. Those at the Fermi level are averaged over about 0.1 eV, so beside a steep edge they take in its tail.", "The rest of the states lies in shells that aren't named, such as most elements' outer s, or in no orbital, as between the atoms. Most metals' empty p shells aren't projected on, so their neighbours' counts and shares take in part of that weight.", "These states are calculated without spin–orbit coupling, which would split In 5p."], "values": {"filled_shells": {"Cu 3d": {"electrons_per_atom": 9.7, "centre_eV": -3.92, "lower_mark_eV": -5.0, "upper_mark_eV": -2.8}, "In 5s": {"electrons_per_atom": 1.1, "centre_eV": -4.67, "lower_mark_eV": -9.6, "upper_mark_eV": -1.0}, "In 5p": {"electrons_per_atom": 1.7, "centre_eV": -4.66, "lower_mark_eV": -9.3, "upper_mark_eV": -0.7}, "Ga 4s": {"electrons_per_atom": 1.3, "centre_eV": -5.57, "lower_mark_eV": -9.6, "upper_mark_eV": -1.1}, "Ga 4p": {"electrons_per_atom": 1.9, "centre_eV": -3.92, "lower_mark_eV": -8.7, "upper_mark_eV": -0.6}}, "states_at_the_fermi_level_per_eV_per_atom": 0.39, "mean_states_per_eV_per_atom_in_ranges_from_the_fermi_level": {"−1.5 to 0 eV": 0.38, "−0.3 to 0 eV": 0.39, "0 to 0.3 eV": 0.37, "0 to 1.5 eV": 0.36}, "shares_at_the_fermi_level_percent": {"Ga 4p": 58, "Ga 4s": 20, "In 5p": 9, "In 5s": 4, "Cu 3d": 4, "the rest": 4}, "states_at_the_fermi_level_per_eV_per_atom_of_its_element": {"Cu 3d": 0.11, "In 5s": 0.11, "In 5p": 0.25, "Ga 4s": 0.11, "Ga 4p": 0.32}}, "structure": {"cell": {"a": 4.068, "c": 7.81}, "sites": [["Cu", "1a", 0, 0, 0], ["In", "1b", 0, 0, 0.5], ["Ga", "1d", 0.5, 0.5, 0.5], ["Ga", "4i", 0, 0.5, 0.1901]], "relaxed_in": "r²SCAN", "starting_structure": "a calculated one from the Alexandria database"}, "ground_state": {"method": "r²SCAN", "program": "our DFT code", "energy_above_hull_meV_per_atom": 141, "magnetic_order": "none"}, "notes_on_the_results": {"notes": ["Within 1.5 eV of the Fermi level the density of states, per eV and atom and averaged over about 0.1 eV, is highest (0.39) at −0.05 eV. Within 1.5 eV of the Fermi level it is lowest (0.35) at +0.35 eV."]}, "run_times": {"this_property": ["Our DFT code, r²SCAN single point with density of states (7 atoms, 405 k-points, 2,304-point k-mesh for the density of states): 24 s on 4 vCPUs (AMD EPYC)."]}}